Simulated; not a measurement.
{"material": "amorphous Y₃₈Al₃₄Hf₂₈ oxynitride with 44% N", "nominal_atomic_percent": {"Al": 14.5, "Hf": 11.94, "N": 25.23, "O": 32.11, "Y": 16.21}, "how_its_cells_were_made": "The learned potential PET-MAD-S 1.6 cooled 6 melts of about 102 atoms (starting temperature 4300 to 4500 K) at 95 to 99 K/ps, with its pressure corrected to DFT's, to 45% of their starting temperature, and then to 300 K in a few ps. VASP, in r²SCAN+rVV10 without spin, then relaxed each glass's atoms and volume at 0 K. Springs kept the hot anions from pairing. So fast a quench leaves more disorder than a real glass has, and the composition may really crystallise or unmix.", "cells": 6, "density": {"method": "The volume that VASP's r²SCAN+rVV10 gave after the learned potential's quench.", "known_error": "It was 4% from the measured density (root mean square) in 45 oxide glasses and dense films.", "g_per_cm3": 6.08}, "thermal_conductivity": {"method": "Calculated by the harmonic theory of Allen and Feldman, in r²SCAN+rVV10 without spin, by our plane-wave PAW DFT code. That relaxed each cell's atoms again at its volume, to 0.003 eV/Å, and found its force constants by perturbation theory, at 500 eV and Γ. They were interpolated to 4×4×4 wavevectors, with the long-ranged forces of the Born charges. A mode's diffusivity sums its couplings to the others by the heat flux, and we gave that sum's delta function a Gaussian's standard deviation of 1.2 meV, which is four spacings of the lower half of the modes. The modes have Bose–Einstein statistics, and the structure is frozen at every temperature. Anharmonicity, the long free paths of sound waves, any electrons' heat and a film's interfaces are left out.", "known_error": "It usually reads low, and it failed its check on films. For about 55 bulk oxide glasses at room temperature, it gave a median 0.8 of the measured value, and 0.65 to 1.1 for eight in ten. About a quarter of those were measured as diffusivities, which we multiplied by our own heat capacities. For 19 oxide and nitride films the median was 0.8 too, but that range was 0.5 to 1.6, and it predicted the changes between one laboratory's films no better than assuming none. In–Zn and In–Ga–Zn oxides read 0.45 to 0.75, and no oxide of Hf or Zr could be checked. Other temperatures are nearly unchecked, and the cold values can be much lower still, as Si₃N₄'s was at 100 K.", "numerical_tests": "In tests on three to fourteen oxide cells each, other k-points, a higher cutoff or HSE06 moved the value at 300 K by under 2%. Twice the atoms moved Al₂O₃'s by 2%, and SiO₂'s by −1 ± 8%. VASP's force constants, with our own sum, agreed within 3% in two cells.", "at_300_k_w_per_m_k": 0.798, "its_standard_error_over_the_cells": 0.01, "by_cell_at_300_k_w_per_m_k": {"1": 0.757, "2": 0.81, "3": 0.809, "4": 0.829, "5": 0.829, "6": 0.755}, "thermal_diffusivity_at_300_k_mm2_per_s": 0.345, "by_temperature_w_per_m_k": {"100 K": 0.388, "150 K": 0.539, "200 K": 0.654, "250 K": 0.738, "300 K": 0.798, "400 K": 0.875, "500 K": 0.918, "600 K": 0.944}}, "minimum_thermal_conductivity": {"method": "Cahill and Pohl's formula, for comparison, with the speeds of sound from Voigt's averages of VASP's r²SCAN+rVV10 elastic constants. For those a learned potential proposed how the ions follow a strain.", "known_error": "For about 75 oxides and nitrides, the value at 300 K was a median 1.0 times the measured one, and 0.7 to 1.6 for eight in ten. Such cells' Young's moduli average about a fifth under the measured ones, so the speeds are probably a tenth low.", "longitudinal_and_transverse_speeds_km_per_s": [5.55, 2.99], "at_300_k_w_per_m_k": 1.0, "at_high_temperature_w_per_m_k": 1.1}, "thermodynamics": {"method": "Our harmonic sums over the same r²SCAN+rVV10 modes of our DFT code, at constant volume.", "known_error": "They weren't checked against measurements. They leave out anharmonicity, expansion, the glass transition and the configurational entropy.", "heat_capacity_j_per_g_k": {"100 K": 0.151, "150 K": 0.231, "200 K": 0.295, "250 K": 0.344, "300 K": 0.381, "400 K": 0.428, "500 K": 0.456, "600 K": 0.472}, "vibrational_entropy_at_300_k_j_per_k_and_mole_of_atoms": 18.8, "zero_point_energy_mev_per_atom": 72.0}, "vibrations": {"method": "Our sums over the same harmonic r²SCAN+rVV10 modes and Allen–Feldman diffusivities of our DFT code, with the cells pooled. A participation ratio is 1 where all atoms share a mode's energy equally.", "known_error": "They weren't checked against measurements. In four cells of various glasses, VASP's wavenumbers agreed within about 5 cm⁻¹ (root mean square). So small a cell describes the lowest band poorly, and overstates a localised mode's participation ratio.", "columns": ["per cent of the modes", "their mean diffusivity in mm²/s", "per cent of the conductivity at 300 K", "their mean participation ratio at Γ", "per cent of the infrared intensity at Γ, by the Born charges of every cell"], "by_wavenumber_per_cm": {"0 to 50": [1.3, 1.055, 5.2, 0.11, 0.1], "50 to 100": [6.8, 0.541, 14.3, 0.22, 0.9], "100 to 150": [9.4, 0.419, 15.1, 0.23, 1.8], "150 to 200": [8.8, 0.363, 11.8, 0.29, 3.3], "200 to 250": [7.7, 0.315, 8.6, 0.34, 5.7], "250 to 300": [6.9, 0.279, 6.6, 0.37, 7.6], "300 to 350": [7.1, 0.278, 6.4, 0.36, 8.6], "350 to 400": [7.1, 0.285, 6.1, 0.35, 9.0], "400 to 450": [7.1, 0.308, 6.2, 0.34, 10.9], "450 to 500": [6.7, 0.3, 5.2, 0.33, 9.9], "500 to 550": [6.0, 0.29, 4.1, 0.31, 8.7], "550 to 600": [5.2, 0.288, 3.2, 0.29, 7.3], "600 to 650": [4.7, 0.262, 2.4, 0.26, 7.0], "650 to 700": [4.1, 0.241, 1.7, 0.23, 6.0], "700 to 750": [3.8, 0.242, 1.4, 0.19, 4.6], "750 to 800": [3.1, 0.213, 0.9, 0.14, 3.3], "800 to 850": [2.3, 0.152, 0.4, 0.09, 2.9], "850 to 900": [1.3, 0.102, 0.1, 0.05, 1.4], "900 to 950": [0.5, 0.041, 0.0, 0.02, 0.7], "950 to 1000": [0.2, 0.015, 0.0, 0.02, 0.2]}}, "dielectric_response": {"method": "Perturbation theory in r²SCAN+rVV10 by our DFT code, on a shifted 2×2×2 mesh, with the ions' part from the harmonic modes at Γ. One soft mode can dominate that part in a cell, so these are medians over every cell.", "known_error": "These weren't themselves checked against measurements. In 356 oxide cells both constants were a median 2% above those of a method in VASP, whose static constant erred by about 25% against measured oxides. That one was 1.6 to 1.8 times too high for five of nine films with much La or Zr, and only 0.4 to 0.6 of the four highest measured constants, those of Nb₂O₅, SrTa₂O₆, LaLuO₃ and a bismuth borate.", "electronic_dielectric_constant": 4.78, "static_dielectric_constant": 19.1, "mean_born_charges_e": {"Al": 2.67, "Hf": 4.37, "N": -2.9, "O": -2.46, "Y": 3.76}}, "run_times": ["r²SCAN+rVV10 relaxation, perturbation theory with a field and Allen–Feldman sums in our DFT code, 6 runs (101 to 103 atoms): 543 to 816 s each on 16 vCPUs (AMD EPYC)."]}